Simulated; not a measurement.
{"molecule": "CuCp(OH)", "what": "How (cyclopentadienyl)(hydroxo)copper ionises, takes up an electron and breaks into ions, in the gas", "formula": "C5H6CuO", "ligands": {"Cp": "cyclopentadienyl", "OH": "hydroxo"}, "about": "Each species is calculated as one molecule in vacuum, in its lowest form found. Molecules are chosen to fill series, and some have never been made.", "series": ["The ions of MCp(OH), in the gas", "The ions of Cu(OH)X, in the gas", "The ions of CuCp₂₋ₙ(OH)ₙ, in the gas", "Ions by the loss of Cp from MCp(OH), in the gas", "Ions by the loss of X from Cu(OH)X, in the gas", "Ions by the loss of OH from MCp(OH), in the gas", "Ions by the loss of OH from Cu(OH)X, in the gas"], "method": {"program": "PySCF 2.15.1, with density fitting. Our own code converges most of its orbitals, by direct minimisation, moves the atoms, and does some of its sums in a faster order.", "structures": "Relaxed in ωB97X-D3(BJ) and def2-TZVP (def2-SVP on C and H past 12 atoms), with core potentials beyond Kr, and with diffuse s and p functions for an anion. Differences of its forces gave the harmonic vibrations. Hirshfeld's charges and spins rest on spherical, spin-restricted Hartree–Fock atoms in their ground configurations, with fractional fillings.", "search": "A neutral's shapes, conformers and spins were searched with the learned potential OrbMol-v2, and then with DFT. Each ion was relaxed in its likely spins, first in def2-SVP, from the neutral's structure, from forms that the potential proposed and, with up to 8 atoms, from stretched and bent ones. It's the lowest form that any start reached, even if its bonds changed. Other isomers weren't searched for, and may lie lower.", "energies": "Differences of single points on those structures, with all electrons and scalar relativity (X2C), in x2c-TZVPPall with diffuse s, p and d functions (on H, x2c-TZVPall with a diffuse s). Each electronic state is the lowest found in ωB97X-D3(BJ), and the other methods start from it. Open shells are unrestricted, and so is a singlet where that was found to lower it. The main method is ωB97M-V, whose VV10 term is added after convergence, and B2GP-PLYP is a double hybrid. Each species has the spin that is lowest in ωB97M-V, unless all three other functionals put another lower. PBE0, and r²SCAN more so, tend to spread a hole or an extra electron too widely, which makes such ions too stable. An anion counts only if it holds its electron, in ωB97M-V and at its own structure, since the energy of one that doesn't depends on the basis.", "CCSD(T)": "On BHandHLYP's determinant of the same state, in x2c-QZVPPall with diffuse s to f functions (on H, x2c-TZVPPall with diffuse s and p). The empty orbitals are cut to the natural ones with fillings over about 10⁻⁴, and MP2 adds the rest. The valence is correlated, with the outer core of groups 1 to 12 and the filled d shell of groups 13 and 14. It isn't extrapolated to a complete basis.", "shared_terms": "Every method's value includes the same spin–orbit shift, from two-component X2C with Boettger's screening, in a split-valence basis, with 30% exact and 70% non-collinear Slater exchange, whose spin part is scaled where a transition metal's spin would otherwise change. In tests that scaling itself lowered a state by up to 0.14 eV (2% of an ionisation energy), and which states had it isn't recorded. The shift can also miss much of a degenerate level's lowering, which matters most in small radicals of heavy metals. Adiabatic values and thresholds are for 0 K, with the same unscaled zero-point energies. Vertical ones have none. An affinity is positive where the anion lies below the neutral.", "neutrals_whose_search_was_refined_in_PBE0-D3(BJ)_in_dft": ["CuCp(OH)", "Cu(OH)", "Cp", "CuCp", "OH"]}, "checks_against_measurements": ["On 24 measured vertical ionisation energies of transition metals' compounds (d⁰ and d¹⁰ halides and oxides, metallocenes and two carbonyls), ωB97M-V is off by a mean of 0.22 eV (2.3%), which passes the limit of 5% that was set beforehand, as do its trends. It had no case like this one, so this counts as unchecked.", "On 23 measured adiabatic ionisation energies of transition metals' compounds (small oxides, carbonyls, Cp compounds and three monofluorides), ωB97M-V is off by a mean of 0.22 eV (2.9%), which passes the limit of 5% that was set beforehand, as do its trends. It had no case like this one, so this counts as unchecked.", "On 36 measured adiabatic electron affinities of transition metals' compounds (mostly oxides and carbonyls, with only two halides), ωB97M-V is off by a mean of 0.20 eV (9.8%), which passes the limit of 12% that was set beforehand, as do its trends. It had no case like this one, so this counts as unchecked.", "On 14 measured vertical detachment energies (two thirds of them of metal halides' closed-shell anions), ωB97M-V is off by a mean of 0.13 eV (2.7%), but that is too few to judge. It gave no value for 1 more. Its mean signed error is -2.0%, and its largest is 0.22 eV. Its differences between related molecules are 17% off, and 5 of the 5 that are clearly not zero have the right sign. The other methods' mean errors are PBE0-D3(BJ) 11.1% on 14, r²SCAN-D4 15.0% on 14, B2GP-PLYP-D3(BJ) 5.4% on 14, CCSD(T) 1.2% on 14.", "On 16 measured thresholds of dissociative ionisation (of halomethanes, three hydrides and three carbonyls), ωB97M-V is off by a mean of 0.25 eV (2.1%), which passes the limit of 3% that was set beforehand, as do its trends. It had no case like this one, so this counts as unchecked.", "Vertical affinities and the other thresholds have no check of their own."], "check_of_the_search": "120 of these molecules, of up to 25 atoms, were drawn at random and calculated again from other starts, with twice the search. Of 63 main-group ones, 59 kept their ionisation energies and adiabatic affinity within 0.05 eV (about 0.5% of an ionisation energy), and in 1 a value changed by over 0.2 eV or only one search found the ion. Of 57 with a transition metal, 54 kept their ionisation energies and adiabatic affinity within 0.05 eV (about 0.5% of an ionisation energy), and in none a value changed by over 0.2 eV or only one search found the ion.", "check_in_a_second_code": "Psi4 1.11 repeated ωB97M-V's single points for 56 small molecules drawn at random, from its own first guess and with no search for the electronic state. Of 99 adiabatic ionisation energies and affinities, 88 agree within 0.02 eV (about 0.2% of an ionisation energy, or 1% of an affinity), and 9 differ by over 0.1 eV. In 8 of those Psi4's total energies are the higher, as they would be if it stopped in a higher state. The median difference is 0.3 meV. ", "doubts": ["Some of these results are doubtful; see the notes after them."], "ionisation": {"vertical_ionisation_energy": {"eV": {"ωB97M-V": 8.47, "PBE0-D3(BJ)": 8.28, "r²SCAN-D4": 8.01, "B2GP-PLYP-D3(BJ)": 8.58, "CCSD(T)": 8.49}, "agreement": "They agree on its sign, and span 0.57 eV (7% of ωB97M-V's).", "of_which_eV": {"spin–orbit": 0.0}}, "adiabatic_ionisation_energy": {"eV": {"ωB97M-V": 8.24, "PBE0-D3(BJ)": 8.08, "r²SCAN-D4": 7.81, "B2GP-PLYP-D3(BJ)": 8.33, "CCSD(T)": 8.28}, "agreement": "They agree on its sign, and span 0.52 eV (6% of ωB97M-V's).", "of_which_eV": {"zero-point": -0.04, "spin–orbit": 0.0}}, "the_ion's_relaxation_from_the_neutral's_structure_in_ωB97M-V_eV": -0.2, "the_orbital_that_is_emptied_in_ωB97M-V": {"percent_on": {"C 2p": 79, "Cu 3d": 18}, "rms_radius_Å": 1.8, "without_that_electron_it_is_a": "triplet"}}, "attachment": {"vertical_electron_affinity": {"eV": {"ωB97M-V": 1.82, "PBE0-D3(BJ)": 1.64, "r²SCAN-D4": 1.54, "B2GP-PLYP-D3(BJ)": 2.62, "CCSD(T)": 2.06}, "agreement": "They agree on its sign, and span 1.08 eV (59% of ωB97M-V's).", "of_which_eV": {"spin–orbit": 0.0}}, "adiabatic_electron_affinity": {"the_ion_is": "rearranged", "eV": {"ωB97M-V": 2.28, "PBE0-D3(BJ)": 2.15, "r²SCAN-D4": 2.02, "B2GP-PLYP-D3(BJ)": 3.13, "CCSD(T)": 2.4}, "agreement": "They agree on its sign, and span 1.11 eV (49% of ωB97M-V's).", "of_which_eV": {"zero-point": 0.06, "spin–orbit": -0.01}}, "anion's_vertical_detachment_energy": {"the_ion_is": "rearranged", "eV": {"ωB97M-V": 2.78, "PBE0-D3(BJ)": 2.58, "r²SCAN-D4": 2.41, "B2GP-PLYP-D3(BJ)": 3.92, "CCSD(T)": 2.97}, "agreement": "They agree on its sign, and span 1.51 eV (54% of ωB97M-V's).", "of_which_eV": {"spin–orbit": 0.0}}, "the_ion's_relaxation_from_the_neutral's_structure_in_ωB97M-V_eV": -0.4, "the_extra_electron's_orbital_in_the_relaxed_anion_in_ωB97M-V": {"percent_on": {"C 2p": 65, "Cu 3d": 31}, "rms_radius_Å": 1.9, "without_that_electron_it_is_a": "doublet"}, "notes": ["CuCp(OH)⁻ has 1 stretched or broken Cu–C bond (3.11 Å).", "A spectrum is unlikely to show the adiabatic value, since that form is so unlike the neutral, and a barrier may lie between them."]}, "breaking": {"a_threshold_is": "The least energy that an electron has to bring, for two parts at rest in their lowest forms. An ion can appear later than that, since no barrier or rate of breaking is calculated, and attachment happens only at the molecule's resonances, which aren't calculated either. A negative threshold means that the step gives out energy. To break a bond into neutrals or an ion pair, an electron usually has to excite the molecule first, which can take several eV more than the energy given. Only the breaks that are listed were calculated, and another, such as one within a ligand or the loss of H2 or HX, may need less.", "breaks": [{"parts": [{"species": "Cu(OH)", "name": "hydroxocopper", "spins": {"Cu(OH)": "singlet", "Cu(OH)⁺": "doublet", "Cu(OH)⁻": "doublet"}, "in_ωB97M-V_eV": {"adiabatic ionisation energy": 9.21, "adiabatic electron affinity": 0.89}}, {"species": "Cp", "name": "cyclopentadienyl radical", "spins": {"Cp": "doublet", "Cp⁺": "triplet", "Cp⁻": "singlet"}, "in_ωB97M-V_eV": {"adiabatic ionisation energy": 8.32, "adiabatic electron affinity": 1.78}}], "thresholds": [{"bond dissociation energy at 0 K": "CuCp(OH) → Cu(OH) + Cp", "eV": {"ωB97M-V": 2.06, "PBE0-D3(BJ)": 2.19, "r²SCAN-D4": 2.49, "B2GP-PLYP-D3(BJ)": 1.41, "CCSD(T)": 2.25}, "agreement": "They agree on its sign, and span 1.08 eV (52% of ωB97M-V's).", "of_which_eV": {"zero-point": -0.15, "spin–orbit": 0.01}}, {"dissociative ionisation": "e⁻ + CuCp(OH) → Cu(OH)⁺ + Cp + 2 e⁻", "eV": {"ωB97M-V": 11.27, "PBE0-D3(BJ)": 11.33, "r²SCAN-D4": 11.61, "B2GP-PLYP-D3(BJ)": 10.85, "CCSD(T)": 11.64}, "agreement": "They agree on its sign, and span 0.79 eV (7% of ωB97M-V's).", "of_which_eV": {"zero-point": -0.18, "spin–orbit": 0.0}, "dissociation_energy_of_CuCp(OH)⁺_into_these_in_ωB97M-V_eV": 3.03}, {"dissociative ionisation": "e⁻ + CuCp(OH) → Cu(OH) + Cp⁺ + 2 e⁻", "eV": {"ωB97M-V": 10.38, "PBE0-D3(BJ)": 10.44, "r²SCAN-D4": 10.68, "B2GP-PLYP-D3(BJ)": 9.59, "CCSD(T)": 10.65}, "agreement": "They agree on its sign, and span 1.09 eV (11% of ωB97M-V's).", "of_which_eV": {"zero-point": -0.07, "spin–orbit": 0.01}, "dissociation_energy_of_CuCp(OH)⁺_into_these_in_ωB97M-V_eV": 2.14}, {"dissociative attachment": "e⁻ + CuCp(OH) → Cu(OH)⁻ + Cp", "eV": {"ωB97M-V": 1.16, "PBE0-D3(BJ)": 1.18, "r²SCAN-D4": 1.32, "B2GP-PLYP-D3(BJ)": 0.47, "CCSD(T)": 1.31}, "agreement": "They agree on its sign, and span 0.85 eV (73% of ωB97M-V's).", "of_which_eV": {"zero-point": -0.17, "spin–orbit": 0.01}, "dissociation_energy_of_CuCp(OH)⁻_into_these_in_ωB97M-V_eV": 3.44}, {"dissociative attachment": "e⁻ + CuCp(OH) → Cu(OH) + Cp⁻", "eV": {"ωB97M-V": 0.28, "PBE0-D3(BJ)": 0.46, "r²SCAN-D4": 0.8, "B2GP-PLYP-D3(BJ)": -0.43, "CCSD(T)": 0.44}, "agreement": "They disagree on its sign, and span 1.23 eV (439% of ωB97M-V's).", "of_which_eV": {"zero-point": -0.15, "spin–orbit": 0.01}, "dissociation_energy_of_CuCp(OH)⁻_into_these_in_ωB97M-V_eV": 2.55}, {"ion pair": "e⁻ + CuCp(OH) → Cu(OH)⁻ + Cp⁺ + e⁻", "eV": {"ωB97M-V": 9.48, "PBE0-D3(BJ)": 9.42, "r²SCAN-D4": 9.51, "B2GP-PLYP-D3(BJ)": 8.65, "CCSD(T)": 9.7}, "agreement": "They agree on its sign, and span 1.05 eV (11% of ωB97M-V's).", "of_which_eV": {"zero-point": -0.09, "spin–orbit": 0.01}}]}, {"parts": [{"species": "CuCp", "name": "(cyclopentadienyl)copper", "spins": {"CuCp": "singlet", "CuCp⁺": "doublet", "CuCp⁻": "doublet"}, "in_ωB97M-V_eV": {"adiabatic ionisation energy": 7.52, "adiabatic electron affinity": 0.72}}, {"species": "OH", "name": "hydroxyl radical", "spins": {"OH": "doublet", "OH⁺": "triplet", "OH⁻": "singlet"}, "in_ωB97M-V_eV": {"adiabatic ionisation energy": 12.98, "adiabatic electron affinity": 1.7}}], "thresholds": [{"bond dissociation energy at 0 K": "CuCp(OH) → CuCp + OH", "eV": {"ωB97M-V": 2.83, "PBE0-D3(BJ)": 2.97, "r²SCAN-D4": 3.42, "B2GP-PLYP-D3(BJ)": 2.16, "CCSD(T)": 2.87}, "agreement": "They agree on its sign, and span 1.26 eV (45% of ωB97M-V's).", "of_which_eV": {"zero-point": -0.12, "spin–orbit": 0.01}}, {"dissociative ionisation": "e⁻ + CuCp(OH) → CuCp⁺ + OH + 2 e⁻", "eV": {"ωB97M-V": 10.34, "PBE0-D3(BJ)": 10.41, "r²SCAN-D4": 10.76, "B2GP-PLYP-D3(BJ)": 9.76, "CCSD(T)": 10.48}, "agreement": "They agree on its sign, and span 1.00 eV (10% of ωB97M-V's).", "of_which_eV": {"zero-point": -0.19, "spin–orbit": 0.0}, "dissociation_energy_of_CuCp(OH)⁺_into_these_in_ωB97M-V_eV": 2.11}, {"dissociative ionisation": "e⁻ + CuCp(OH) → CuCp + OH⁺ + 2 e⁻", "eV": {"ωB97M-V": 15.8, "PBE0-D3(BJ)": 15.93, "r²SCAN-D4": 16.42, "B2GP-PLYP-D3(BJ)": 15.09, "CCSD(T)": 15.79}, "agreement": "They agree on its sign, and span 1.33 eV (8% of ωB97M-V's).", "of_which_eV": {"zero-point": -0.16, "spin–orbit": 0.01}, "dissociation_energy_of_CuCp(OH)⁺_into_these_in_ωB97M-V_eV": 7.57}, {"dissociative attachment": "e⁻ + CuCp(OH) → CuCp⁻ + OH", "eV": {"ωB97M-V": 2.11, "PBE0-D3(BJ)": 2.1, "r²SCAN-D4": 2.36, "B2GP-PLYP-D3(BJ)": 1.37, "CCSD(T)": 2.09}, "agreement": "They agree on its sign, and span 0.99 eV (47% of ωB97M-V's).", "of_which_eV": {"zero-point": -0.18, "spin–orbit": 0.01}, "dissociation_energy_of_CuCp(OH)⁻_into_these_in_ωB97M-V_eV": 4.38}, {"dissociative attachment": "e⁻ + CuCp(OH) → CuCp + OH⁻", "eV": {"ωB97M-V": 1.12, "PBE0-D3(BJ)": 1.39, "r²SCAN-D4": 1.81, "B2GP-PLYP-D3(BJ)": 0.43, "CCSD(T)": 1.09}, "agreement": "They agree on its sign, and span 1.38 eV (123% of ωB97M-V's).", "of_which_eV": {"zero-point": -0.12, "spin–orbit": 0.01}, "dissociation_energy_of_CuCp(OH)⁻_into_these_in_ωB97M-V_eV": 3.4}, {"ion pair": "e⁻ + CuCp(OH) → CuCp⁺ + OH⁻ + e⁻", "eV": {"ωB97M-V": 8.64, "PBE0-D3(BJ)": 8.83, "r²SCAN-D4": 9.15, "B2GP-PLYP-D3(BJ)": 8.02, "CCSD(T)": 8.7}, "agreement": "They agree on its sign, and span 1.13 eV (13% of ωB97M-V's).", "of_which_eV": {"zero-point": -0.19, "spin–orbit": 0.0}}]}], "notes": ["In ωB97M-V the lowest dissociative ionisation here is e⁻ + CuCp(OH) → CuCp⁺ + OH + 2 e⁻, at 10.34 eV. Another is lower in r²SCAN-D4 and B2GP-PLYP-D3(BJ).", "In ωB97M-V the lowest dissociative attachment here is e⁻ + CuCp(OH) → Cu(OH) + Cp⁻, at 0.28 eV. It's the lowest in the other methods too."]}, "structures": [{"species": "CuCp(OH)", "spin": "doublet", "⟨S²⟩_in_ωB97M-V": 0.76, "in_ωB97X-D3(BJ)": {"parts": [{"part": "Cu", "count": 1, "Hirshfeld_charge_e": 0.53, "Hirshfeld_spin": 0.49}, {"part": "Cp", "count": 1, "distances_Å": {"Cu–C": [2.18, 2.181, 2.189, 2.277, 2.278]}, "Hirshfeld_charge_e": -0.17, "Hirshfeld_spin": 0.33}, {"part": "OH", "count": 1, "distances_Å": {"Cu–O": 1.78}, "Hirshfeld_charge_e": -0.36, "Hirshfeld_spin": 0.18}], "angles_degrees": {"Cp–Cu–O": [171]}, "zero_point_energy_eV": 2.614, "atoms_Å": "Cu 0.000 0.000 0.000; C 0.485 -0.578 2.149; C 1.544 -1.002 1.340; C 2.074 0.156 0.659; C 1.367 1.303 1.107; C 0.342 0.849 1.979; H -0.152 -1.210 2.768; H 1.891 -2.027 1.210; H 2.910 0.151 -0.041; H 1.545 2.334 0.800; H -0.398 1.475 2.480; O -1.156 -0.402 -1.292; H -1.336 0.311 -1.914"}}, {"species": "CuCp(OH)⁺", "spin": "triplet", "⟨S²⟩_in_ωB97M-V": 2.02, "spins_relaxed": ["singlet", "triplet", "quintet"], "electronic_energies_of_other_low_spins_over_this_one_eV": {"singlet": {"ωB97M-V": 0.11, "PBE0-D3(BJ)": 0.16, "r²SCAN-D4": 0.22, "B2GP-PLYP-D3(BJ)": 0.14, "note": "This is a mixture of spins (⟨S²⟩ is 1.02 in ωB97M-V), so the pure singlet's gap may differ much. It's probably about twice as large."}}, "starts_relaxed": {"by the learned potential": 66, "by DFT": 6}, "in_ωB97X-D3(BJ)": {"parts": [{"part": "Cu", "count": 1, "Hirshfeld_charge_e": 0.65, "Hirshfeld_spin": 0.56}, {"part": "Cp", "count": 1, "distances_Å": {"Cu–C": [2.215, 2.216, 2.223, 2.225, 2.252]}, "Hirshfeld_charge_e": 0.47, "Hirshfeld_spin": 0.98}, {"part": "OH", "count": 1, "distances_Å": {"Cu–O": 1.74}, "Hirshfeld_charge_e": -0.12, "Hirshfeld_spin": 0.46}], "angles_degrees": {"Cp–Cu–O": [177]}, "zero_point_energy_eV": 2.578, "atoms_Å": "Cu 0.000 0.000 0.000; C 0.476 -0.389 2.129; C 1.599 -0.831 1.291; C 2.114 0.290 0.623; C 1.367 1.442 1.061; C 0.328 0.992 1.964; H -0.134 -1.036 2.762; H 1.954 -1.859 1.201; H 2.955 0.301 -0.072; H 1.537 2.474 0.746; H -0.412 1.629 2.451; O -1.080 -0.187 -1.352; H -1.341 0.484 -2.000"}}, {"species": "CuCp(OH)⁻", "spin": "singlet", "spins_relaxed": ["singlet", "triplet"], "starts_relaxed": {"by the learned potential": 26, "by DFT": 4}, "in_ωB97X-D3(BJ)": {"parts": [{"part": "Cu", "count": 1, "Hirshfeld_charge_e": 0.28}, {"part": "Cp", "count": 1, "distances_Å": {"Cu–C": [2.135, 2.155, 2.776, 2.8, 3.112]}, "Hirshfeld_charge_e": -0.75}, {"part": "OH", "count": 1, "distances_Å": {"Cu–O": 1.855}, "Hirshfeld_charge_e": -0.53}], "angles_degrees": {"Cp–Cu–O": [158]}, "zero_point_energy_eV": 2.558, "atoms_Å": "Cu 0.000 0.000 0.000; C -0.066 -0.704 3.031; C 1.020 -1.232 2.298; C 1.551 -0.193 1.484; C 0.769 0.991 1.727; C -0.227 0.655 2.688; H -0.712 -1.270 3.710; H 1.384 -2.262 2.333; H 2.482 -0.241 0.910; H 1.008 2.000 1.378; H -0.993 1.334 3.074; O -1.023 -0.310 -1.516; H -0.916 -1.228 -1.783"}}], "notes_on_the_results": {"doubts": ["ωB97M-V is 0.37 eV from CCSD(T) for e⁻ + CuCp(OH) → Cu(OH)⁺ + Cp + 2 e⁻, so the main value is unsure.", "The double hybrid lies 1.14 eV outside the other functionals' range for the anion's vertical detachment energy (and over 0.6 eV for the vertical electron affinity, the adiabatic electron affinity and 10 thresholds). Either side may be wrong, as where one determinant describes a species badly.", "CuCp⁻ keeps 1 imaginary mode, of up to 67i cm⁻¹, which pushing the atoms that way didn't remove.", "In B2GP-PLYP-D3(BJ), CuCp(OH) at the anion's structure slid away from the electronic state that it started in."]}, "run_times": ["ωB97X-D3(BJ) relaxations of a neutral species, with its vibrations, and its single points in four functionals and with spin–orbit coupling, and its ions at that structure, its Hartree–Fock orbitals and its dipole in small fields, in PySCF, 2 runs (11 to 13 atoms): 721 to 855 s each on 8 vCPUs (AMD EPYC).", "CCSD(T) in a quadruple-zeta basis, in PySCF, 6 runs (13 atoms): 436 to 3,587 s each on 32 vCPUs (AMD EPYC).", "search over the ions' shapes, conformers and spins, with the learned potential OrbMol-v2, 4 runs (3 to 13 atoms): 17 to 107 s each on 4 vCPUs (AMD EPYC).", "ωB97X-D3(BJ) relaxations of a cation, with its vibrations, and its single points in four functionals and with spin–orbit coupling, in PySCF, 2 runs (11 to 13 atoms): 880 to 1,257 s each on 8 vCPUs (AMD EPYC).", "ωB97X-D3(BJ) relaxations of an anion, with its vibrations, and its single points in four functionals and with spin–orbit coupling, in PySCF, 2 runs (11 to 13 atoms): 577 to 655 s each on 8 vCPUs (AMD EPYC).", "ωB97X-D3(BJ) relaxations of a neutral species, with its vibrations, and its single points in four functionals and with spin–orbit coupling, and its ions at that structure, its Hartree–Fock orbitals and its dipole in small fields, in PySCF, 3 runs (2 to 10 atoms): 21 to 519 s each on 4 vCPUs (AMD EPYC, Intel Xeon).", "CCSD(T) in a quadruple-zeta basis, in PySCF, 6 runs (3 to 10 atoms): 78 to 487 s each on 8 vCPUs (AMD EPYC, Intel Xeon).", "ωB97X-D3(BJ) relaxations of a cation, with its vibrations, and its single points in four functionals and with spin–orbit coupling, in PySCF, 3 runs (2 to 10 atoms): 16 to 537 s each on 4 vCPUs (AMD EPYC, Intel Xeon).", "ωB97X-D3(BJ) relaxations of an anion, with its vibrations, and its single points in four functionals and with spin–orbit coupling, in PySCF, 3 runs (2 to 10 atoms): 16 to 441 s each on 4 vCPUs (AMD EPYC, Intel Xeon).", "CCSD(T) in a quadruple-zeta basis, in PySCF, 6 runs (11 atoms): 300 to 5,424 s each on 16 vCPUs (AMD EPYC, Intel Xeon).", "CCSD(T) in a quadruple-zeta basis, in PySCF, 3 runs (2 atoms): 8 s each on 4 vCPUs (AMD EPYC)."]}